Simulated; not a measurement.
{"material": "Zr3Ga5", "space_group": "Cmcm (63)", "method": "Plane-wave PAW DFT in our DFT code, on a perfect, fully ordered crystal, which may really be disordered, or stable only at another pressure or temperature. The main method, r²SCAN, relaxed it at 0 K within its space group, and searched its primitive cell for a lower electronic or magnetic state. Its Fermi surface is in r²SCAN, PBEsol, LAK (the meta-GGA of Lebeda, Aschebrock and Kümmel), HSE06 and r²SCAN with spin–orbit coupling, all from that structure and any moments, with no further search. Spin–orbit coupling is left out unless it's named. The interpolated bands were cut into sheets at a row of energies, for a thermal mean at 295 K, and Chambers's formula was summed over the electrons' semiclassical orbits on them, without magnetic breakdown. Except in any section on phonons, the scattering isn't calculated. Every state is assumed to have either the same mean free path λ or the same relaxation time, whose size then cancels from the weak-field Hall coefficient. In r²SCAN with spin–orbit coupling the sheets are the program's coarser ones, since the run with the usual ones failed. The Hall tensors for assumed scattering in r²SCAN with spin–orbit coupling, at 295 K, and any bands' parts of them, come instead from further runs, in which our own code summed the weak-field limit of Chambers's formula over the sheets' triangles, with no orbits. Those sheets were cut at the usual accuracy, though in r²SCAN with spin–orbit coupling without the program's optional refinement.", "definitions": "The Hall tensor R is that of E = (R B) × J, and is negative for electrons. Its mean is a third of its trace. The Hall density is 1/|eR|, from that mean, and counts the carriers only for a single round pocket. ρλ is the resistivity times an equal path, and its mean is that of the mean conductivity. The Hall mobility is the size of the mean R over the mean resistivity, so in an anisotropic metal it mixes directions. It's left out where the anisotropy is extreme, or puts it above the mobility for every choice of axes. The ballistic conductance is per area of the named plane. x lies along a, y in the plane of a and b, and z at right angles to both.", "tests": "Our tests, as shares of a Hall tensor's largest component (or of 0.5e-10 m³/C, if that is more), for assumed scattering: in the main method, finer meshes and sheets moved about 4,000 metals' tensors at 0 K by a median 0.3%, about one in 100 by over 10%, and the worst by 56%. Our own sum over the triangles stands in for the orbits where the usual sheets failed, where ρλ differs over tenfold between directions, or where the tensors at 0 and 295 K lie very far apart. In PBEsol, VASP with BoltzTraP2 repeated 131 cells of up to 8 atoms within a median 2.5% for equal paths and 5% for equal times, though a tenth were over about 20% off, and the worst 73%. The finer settings moved the mean transverse magnetoresistance at 100 T nm by a median 0.3% of itself and up to 20%, where it's over 0.001%. HSE06's k-mesh is twice as coarse as the others', and neither it nor the phonons' meshes were tested.", "lab_check": "Our Hall coefficients missed their lab check, which was fixed beforehand for equal paths. In 15 nonmagnetic compounds at room temperature, two of them silicides and none an aluminide, the main method's differed from the measured ones by a median 59%, with one sign wrong, and 5 of 14 elements' signs were wrong too. For equal times the compounds' differed by 57%, with no sign wrong. With the phonons' own scattering they differed by 39%, with no sign wrong, in the 14 that gave a value. Most of the measurements are of films or were read off figures, and three doubtful ones were left out. Other studies of three of our worst misses, which we looked for only afterwards, differ from those used by up to tenfold and lie nearer to ours, so these figures may overstate our errors up to twofold.", "series": ["The Ga–Zr system: Hall coefficients"], "doubts": ["Some of these results are doubtful; see the notes after them."], "with_the_phonons'_scattering": "Its phonons weren't calculated, so its stability is unchecked too.", "Hall_coefficient_at_295_K_for_assumed_scattering_1e-10_m3_C": {"r²SCAN": {"equal_mean_free_paths": {"field along a": 8.95, "field along b": 5.28, "field along c": 4.39, "mean": 6.2}, "equal_relaxation_times": {"field along a": 6.69, "field along b": 4.26, "field along c": 4.18, "mean": 5.04}}, "PBEsol": {"equal_mean_free_paths": {"field along a": 8.77, "field along b": 5.49, "field along c": 4.21, "mean": 6.15}, "equal_relaxation_times": {"field along a": 6.39, "field along b": 3.92, "field along c": 4.13, "mean": 4.81}}, "LAK": {"equal_mean_free_paths": {"field along a": 8.97, "field along b": 4.92, "field along c": 4.87, "mean": 6.25}, "equal_relaxation_times": {"field along a": 6.84, "field along b": 4.19, "field along c": 4.21, "mean": 5.08}}, "HSE06": {"equal_mean_free_paths": {"field along a": 8.84, "field along b": 5.14, "field along c": 5.51, "mean": 6.5}, "equal_relaxation_times": {"field along a": 6.7, "field along b": 4.06, "field along c": 4.15, "mean": 4.97}}, "r²SCAN with spin–orbit coupling": {"equal_mean_free_paths": {"field along a": 9.16, "field along b": 5.4, "field along c": 4.49, "mean": 6.35}, "equal_relaxation_times": {"field along a": 6.6, "field along b": 4.21, "field along c": 3.71, "mean": 4.84}}}, "its_mean_for_equal_paths": {"sign": "All 5 methods with a value have it positive, though they share that assumption.", "range_across_methods_1e-10_m3_C": 0.35, "as_percent_of_their_mean_size": 5.6}, "from_that_mean": {"r²SCAN": {"sign": "as of holes", "Hall_density_1e22_per_cm3": 1.01, "Hall_density_per_atom": 0.178, "Hall_mobility_for_each_nm_of_path_cm2_V_s": 2.7}, "PBEsol": {"sign": "as of holes", "Hall_density_1e22_per_cm3": 1.01, "Hall_density_per_atom": 0.18, "Hall_mobility_for_each_nm_of_path_cm2_V_s": 2.64}, "LAK": {"sign": "as of holes", "Hall_density_1e22_per_cm3": 0.998, "Hall_density_per_atom": 0.177, "Hall_mobility_for_each_nm_of_path_cm2_V_s": 2.73}, "HSE06": {"sign": "as of holes", "Hall_density_1e22_per_cm3": 0.961, "Hall_density_per_atom": 0.17, "Hall_mobility_for_each_nm_of_path_cm2_V_s": 2.76}, "r²SCAN with spin–orbit coupling": {"sign": "as of holes", "Hall_density_1e22_per_cm3": 0.983, "Hall_density_per_atom": 0.174, "Hall_mobility_for_each_nm_of_path_cm2_V_s": 2.74}}, "by_band_in_r²SCAN_for_equal_paths": {"about": "The bands near the Fermi level, upwards in energy, but for those with next to no part. Two that a screw axis sticks together on a face of the zone count as one.", "bands": [{"percent_of_the_conductivity": 12.6, "part_of_the_mean_Hall_coefficient_1e-10_m3_C": 4.34}, {"percent_of_the_conductivity": 87.4, "part_of_the_mean_Hall_coefficient_1e-10_m3_C": 1.87}]}, "magnetoresistance": {"about": "The rise of the resistivity in a field, in % and to no finer than 0.001, for equal paths. It depends only on the field times the path. A mean is over fields and currents along x, y and z. These values have no lab check.", "transverse_mean": {"r²SCAN": {"100 T nm": 2.9, "1000 T nm": 58.0}, "PBEsol": {"100 T nm": 2.9, "1000 T nm": 58.0}, "LAK": {"100 T nm": 2.9, "1000 T nm": 58.0}, "HSE06": {"100 T nm": 3.0, "1000 T nm": 58.0}, "r²SCAN with spin–orbit coupling": {"100 T nm": 3.3, "1000 T nm": 66.0}}, "longitudinal_mean": {"r²SCAN": {"100 T nm": 1.4, "1000 T nm": 23.0}, "PBEsol": {"100 T nm": 1.4, "1000 T nm": 24.0}, "LAK": {"100 T nm": 1.3, "1000 T nm": 22.0}, "HSE06": {"100 T nm": 1.3, "1000 T nm": 22.0}, "r²SCAN with spin–orbit coupling": {"100 T nm": 1.2, "1000 T nm": 20.0}}, "in_r²SCAN_at_100_T_nm": {"field along x": {"current along x": 1.7, "current along y": 2.1, "current along z": 2.3}, "field along y": {"current along x": 2.9, "current along y": 1.4, "current along z": 2.5}, "field along z": {"current along x": 5.2, "current along y": 2.7, "current along z": 1.0}}}, "Fermi_surface": {"r²SCAN": {"rho_lambda_1e-16_ohm_m2": {"along a": 24.8, "along b": 24.7, "along c": 20.0, "mean": 22.9}, "mean_speed_1e5_m_s": 4.67, "ballistic_conductance_1e15_S_m2": {"(001)": 0.35, "(100)": 0.313, "(010)": 0.311, "(110)": 0.312, "(101)": 0.334, "(011)": 0.333, "(111)": 0.323}}, "PBEsol": {"rho_lambda_1e-16_ohm_m2": {"along a": 25.1, "along b": 24.8, "along c": 20.6, "mean": 23.3}, "mean_speed_1e5_m_s": 4.26, "ballistic_conductance_1e15_S_m2": {"(001)": 0.343, "(100)": 0.309, "(010)": 0.308, "(110)": 0.309, "(101)": 0.327, "(011)": 0.328, "(111)": 0.318}}, "LAK": {"rho_lambda_1e-16_ohm_m2": {"along a": 24.8, "along b": 24.9, "along c": 19.9, "mean": 22.9}, "mean_speed_1e5_m_s": 4.85, "ballistic_conductance_1e15_S_m2": {"(001)": 0.351, "(100)": 0.313, "(010)": 0.309, "(110)": 0.311, "(101)": 0.335, "(011)": 0.334, "(111)": 0.323}}, "HSE06": {"rho_lambda_1e-16_ohm_m2": {"along a": 25.5, "along b": 25.3, "along c": 20.5, "mean": 23.5}, "mean_speed_1e5_m_s": 5.43, "ballistic_conductance_1e15_S_m2": {"(001)": 0.341, "(100)": 0.304, "(010)": 0.303, "(110)": 0.305, "(101)": 0.327, "(011)": 0.326, "(111)": 0.316}}, "r²SCAN with spin–orbit coupling": {"rho_lambda_1e-16_ohm_m2": {"along a": 25.0, "along b": 24.8, "along c": 20.3, "mean": 23.2}, "mean_speed_1e5_m_s": 4.6, "ballistic_conductance_1e15_S_m2": {"(001)": 0.345, "(100)": 0.31, "(010)": 0.308, "(110)": 0.31, "(101)": 0.33, "(011)": 0.33, "(111)": 0.32}}}, "at_0_K": {"Hall_coefficient_1e-10_m3_C": {"r²SCAN": {"equal_mean_free_paths": {"field along a": 9.13, "field along b": 4.84, "field along c": 7.47, "mean": 7.15}, "equal_relaxation_times": {"field along a": 6.98, "field along b": 4.38, "field along c": 6.81, "mean": 6.06}}}, "largest_change_of_a_component_with_finer_meshes_and_sheets_in_r²SCAN": {"equal_mean_free_paths": {"1e-10_m3_C": 0.019, "percent_of_the_largest_component": 0.2}, "equal_relaxation_times": {"1e-10_m3_C": 0.014, "percent_of_the_largest_component": 0.2}}}, "copper_calculated_likewise": {"Hall_coefficient_at_295_K_1e-10_m3_C": {"with_the_phonons'_scattering": {"r²SCAN": -0.399, "PBEsol": -0.389, "RPBE": -0.477}, "equal_mean_free_paths": {"r²SCAN": -0.357, "PBEsol": -0.358, "LAK": -0.35, "HSE06": -0.375}, "equal_relaxation_times": {"r²SCAN": -0.452, "PBEsol": -0.453, "LAK": -0.444, "HSE06": -0.472}}, "transverse_magnetoresistance_at_100_T_nm_percent": {"r²SCAN": 0.027, "PBEsol": 0.027, "LAK": 0.027, "HSE06": 0.028}}, "structure_in_r²SCAN": {"conventional_cell": {"lengths_A": [8.866, 7.1016, 9.0164], "angles_deg": [90.0, 90.0, 90.0]}, "primitive_vectors_A": [[4.433, -3.5508, 0.0], [4.433, 3.5508, 0.0], [0.0, 0.0, 9.0164]], "fractional_sites": [["Zr", 0.8587, 0.1413, 0.25], ["Zr", 0.1413, 0.8587, 0.75], ["Zr", 0.2958, 0.2958, 0.0], ["Zr", 0.7042, 0.7042, 0.5], ["Zr", 0.7042, 0.7042, 0.0], ["Zr", 0.2958, 0.2958, 0.5], ["Ga", 0.4782, 0.5218, 0.25], ["Ga", 0.5218, 0.4782, 0.75], ["Ga", 0.8178, 0.1822, 0.5511], ["Ga", 0.1822, 0.8178, 0.0511], ["Ga", 0.8178, 0.1822, 0.9489], ["Ga", 0.1822, 0.8178, 0.4489], ["Ga", 0.4191, 0.9966, 0.25], ["Ga", 0.5809, 0.0034, 0.75], ["Ga", 0.0034, 0.5809, 0.25], ["Ga", 0.9966, 0.4191, 0.75]]}, "notes_on_the_results": {"doubts": ["In HSE06 the program warned of a possible lower state, with a gap or unpaired spins, though true metals can get that warning too. None was searched for."]}, "run_times": ["r²SCAN relaxation of the crystal, with a search for lower electronic states, in our DFT code (16 atoms): 652 s on 32 vCPUs (Intel Xeon).", "r²SCAN Fermi sheets at 295 K, with their orbits in a magnetic field, in our DFT code (16 atoms): 233 s on 16 vCPUs (AMD EPYC).", "r²SCAN Fermi sheets at 0 K, with their orbits in a magnetic field, in our DFT code, 2 runs (16 atoms): 41 to 169 s each on 16 vCPUs (AMD EPYC, Intel Xeon).", "PBEsol Fermi sheets at 295 K, with their orbits in a magnetic field, in our DFT code (16 atoms): 186 s on 16 vCPUs (Intel Xeon).", "LAK Fermi sheets at 295 K, with their orbits in a magnetic field, in our DFT code (16 atoms): 406 s on 16 vCPUs (AMD EPYC 9755).", "HSE06 Fermi sheets at 295 K, with their orbits in a magnetic field, in our DFT code (16 atoms): 190 s on 16 vCPUs (AMD EPYC).", "r²SCAN with spin–orbit coupling Fermi sheets at 295 K, with their orbits in a magnetic field, in our DFT code, in which at least one calculation stopped for want of memory: 575 s on 16 vCPUs (Intel Xeon).", "r²SCAN with spin–orbit coupling Fermi sheets at 295 K, with their orbits in a magnetic field, in our DFT code (16 atoms): 240 s on 16 vCPUs (AMD EPYC 9755).", "r²SCAN with spin–orbit coupling Fermi sheets at 295 K, for the sum over their triangles, in our DFT code (16 atoms): 420 s on 16 vCPUs (Intel Xeon)."]}